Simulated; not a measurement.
{"formula": "NaNb2O4(AsO4)", "space_group": "P2_1/c", "property": "electric field gradients and quadrupole couplings", "method": {"name": "r²SCAN", "program": "dft", "known_error": "In our tests on 74 crystals, 83 quadrupole couplings of various elements lay typically 10% from the measured ones, and within 25% four times in five, though small ones can be far off."}, "notes": ["The gradients are for atoms at rest. Vzz is the tensor's principal value of largest size. A coupling is the size of eQVzz/h, for the isotope's tabulated quadrupole moment Q (Stone, IAEA, INDC(NDS)-0833, 2021). A site's number counts its element's sites in the structure's order.", "The remaining notes are on the crystal's structure and ground state.", "In a wide-gap oxide of Ti, V, Nb, Ta, Mo or W, the gap in r²SCAN is typically 0 to 15% below the measured edge of absorption, by our tests."], "caution": "Some of these results are doubtful; see the notes after them.", "structure": {"cell": {"a": 4.904, "b": 8.568, "c": 15.104, "beta": 100.26}, "sites": [["Na", "4e", 0.0379, 0.0213, 0.1185], ["Nb", "4e", 0.0434, 0.0725, 0.6397], ["Nb", "4e", 0.4457, 0.2085, 0.4812], ["As", "4e", 0.3913, 0.7382, 0.2338], ["O", "4e", 0.1538, 0.1088, 0.3904], ["O", "4e", 0.1762, 0.6218, 0.7578], ["O", "4e", 0.199, 0.716, 0.9326], ["O", "4e", 0.2728, 0.5565, 0.2462], ["O", "4e", 0.2716, 0.123, 0.0033], ["O", "4e", 0.2939, 0.2434, 0.2014], ["O", "4e", 0.3116, 0.0478, 0.562], ["O", "4e", 0.395, 0.7172, 0.6243]], "relaxed_in": "r²SCAN", "starting_structure": "a calculated one from the Materials Project"}, "values": {"sites": {"Na": {"Vzz_1e21_V_per_m2": -0.72, "asymmetry": 0.85, "isotope": "23Na", "quadrupole_coupling_size_MHz": 1.8, "highest_NQR_line_MHz": 1.0}, "Nb1": {"Vzz_1e21_V_per_m2": -3.33, "asymmetry": 0.9, "isotope": "93Nb", "quadrupole_coupling_size_MHz": 25.7, "highest_NQR_line_MHz": 3.99}, "Nb2": {"Vzz_1e21_V_per_m2": 7.31, "asymmetry": 0.9, "isotope": "93Nb", "quadrupole_coupling_size_MHz": 56.6, "highest_NQR_line_MHz": 8.77}, "As": {"Vzz_1e21_V_per_m2": 3.89, "asymmetry": 0.11, "Vzz_axis": "at 69° to its shortest bond (to O)", "isotope": "75As", "quadrupole_coupling_size_MHz": 29.2, "highest_NQR_line_MHz": 14.6}, "O1": {"Vzz_1e21_V_per_m2": 3.01, "asymmetry": 0.58, "isotope": "17O", "quadrupole_coupling_size_MHz": 1.86, "highest_NQR_line_MHz": 0.529}, "O2": {"Vzz_1e21_V_per_m2": 13.2, "asymmetry": 0.17, "isotope": "17O", "quadrupole_coupling_size_MHz": 8.15, "highest_NQR_line_MHz": 2.43}, "O3": {"Vzz_1e21_V_per_m2": 2.09, "asymmetry": 0.8, "isotope": "17O", "quadrupole_coupling_size_MHz": 1.29, "highest_NQR_line_MHz": 0.354}, "O4": {"Vzz_1e21_V_per_m2": 13.1, "asymmetry": 0.29, "isotope": "17O", "quadrupole_coupling_size_MHz": 8.1, "highest_NQR_line_MHz": 2.39}, "O5": {"Vzz_1e21_V_per_m2": -1.72, "asymmetry": 0.24, "isotope": "17O", "quadrupole_coupling_size_MHz": 1.07, "highest_NQR_line_MHz": 0.316}, "O6": {"Vzz_1e21_V_per_m2": 13.4, "asymmetry": 0.19, "isotope": "17O", "quadrupole_coupling_size_MHz": 8.3, "highest_NQR_line_MHz": 2.47}, "O7": {"Vzz_1e21_V_per_m2": -3.07, "asymmetry": 0.51, "isotope": "17O", "quadrupole_coupling_size_MHz": 1.9, "highest_NQR_line_MHz": 0.545}, "O8": {"Vzz_1e21_V_per_m2": 12.4, "asymmetry": 0.2, "isotope": "17O", "quadrupole_coupling_size_MHz": 7.64, "highest_NQR_line_MHz": 2.28}}}, "ground_state": {"method": "r²SCAN", "program": "dft", "energy_above_hull_meV_per_atom": 0, "magnetic_order": "none"}, "notes_on_the_results": {"notes": ["Among the atoms of As, Vzz lies along 2 different directions.", "By Löwdin's projections, As's p orbital along the axis of Vzz holds 0.66 electrons, and the two across it 0.65 each on average. These counts move charge from anions to cations, so they compare only between sites with like neighbours, and to about 0.03 electron. In our tests an imbalance of under 0.2 electron followed the gradient poorly.", "Where the asymmetry is near 1, Vzz's sign and axis say little."]}, "run_times": {"this_property": ["r²SCAN single point with electric field gradients (48 atoms, 72 k-points): 41 s on 16 vCPUs (Intel Xeon).", "r²SCAN single point (48 atoms, 72 k-points): 40 s on 16 vCPUs (AMD EPYC).", "Together these used 22 vCPU-minutes."]}}